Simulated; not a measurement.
{"formula": "MnIr5Al6", "space_group": "Cmmm", "property": "Bader charges", "method": {"name": "r²SCAN, with Bader's analysis of the density", "program": "our DFT code", "known_error": "In our tests on over 100 crystals, our DFT code's and VASP's mean charges of an element differed by 0.01 e in the median, and by about 0.3 e at most, in perchlorates, where our DFT code's match a calculation with all the electrons."}, "notes": ["Sites are numbered by element in the order of the structure's list, and are given only where an element's atoms differ by 0.05 e or more.", "A Bader charge is not an oxidation state: in a salt it's usually smaller, and in an alloy it also counts how the atoms share the space.", "Our own script averages the atoms' charges, and gives any maximum of the density on a bond between two like atoms of a non-metal or metalloid to those atoms.", "Electrons between the atoms, as in an electride, count as an atom's unless the density has a maximum there.", "The values leave out spin–orbit coupling.", "The remaining notes are on the crystal's structure and ground state.", "r²SCAN can give a metal moments that are too large, or that the real one lacks, and can choose the wrong order."], "values": {"mean_charges_e": {"Mn": -0.61, "Ir": -2.56, "Al": 2.23}, "charges_of_unlike_sites_e": {"Ir1": -2.86, "Ir2": -2.85, "Ir3": -2.11}, "mean_basin_volumes_Å3": {"Mn": 14.5, "Ir": 23.7, "Al": 4.3}}, "structure": {"cell": {"a": 4.241, "b": 12.605, "c": 5.941}, "sites": [["Mn", "2a", 0, 0, 0], ["Ir", "2d", 0, 0, 0.5], ["Ir", "4i", 0, 0.3348, 0], ["Ir", "4j", 0, 0.3318, 0.5], ["Al", "4l", 0, 0.5, 0.2468], ["Al", "8n", 0, 0.1639, 0.2447]], "relaxed_in": "r²SCAN", "starting_structure": "a calculated one from the Alexandria database"}, "ground_state": {"method": "r²SCAN", "program": "our DFT code", "energy_above_hull_meV_per_atom": 41, "magnetic_order": "antiferromagnetic"}, "run_times": {"this_property": ["Our DFT code, r²SCAN single point with Bader charges (24 atoms, 288 k-points, spin-polarised): 57 s on 16 vCPUs (AMD EPYC)."]}}